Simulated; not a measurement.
{"formula": "LaYPd4Ge2", "space_group": "P-6m2", "property": "plasma frequency and Fermi velocity", "method": {"name": "r²SCAN", "program": "The DFT code and BoltzTraP2 26.3.1", "known_error": "In our tests on 28 metals, its plasma frequencies missed the measured ones by 13% in the median and were mostly too high, most of all in the magnets Fe and FeSn, at 1.7 and 2.6 times the measured."}, "notes": ["BoltzTraP2 interpolated the bands from 288 irreducible k-points. The sums over the Fermi surface are at 300 K, without spin–orbit coupling. The plasma frequency is Drude's, unscreened. All electrons are taken to have one mean free path λ, which isn't calculated. Correlations that make electrons heavier are left out."], "values": {"plasma_frequency_eV": 5.08, "rms_fermi_velocity_1e5_m_per_s": 5.81, "resistivity_times_mean_free_path_1e-16_ohm_m2": 12.2, "lowest_plasma_frequency_eV": 3.56, "highest_plasma_frequency_eV": 5.69, "resistivity_times_mean_free_path_along_best_axis_1e-16_ohm_m2": 10.3, "resistivity_times_mean_free_path_along_worst_axis_1e-16_ohm_m2": 19.8}, "structure": {"cell": {"a": 4.389, "c": 9.373}, "sites": [["La", "1a", 0, 0, 0], ["Y", "1d", "1/3", "2/3", 0.5], ["Pd", "2g", 0, 0, 0.3325], ["Pd", "2h", "1/3", "2/3", 0.1886], ["Ge", "2i", "2/3", "1/3", 0.263]], "relaxed_in": "r²SCAN", "starting_structure": "a calculated one from the Open Quantum Materials Database"}, "ground_state": {"method": "r²SCAN", "program": "dft", "energy_above_hull_meV_per_atom": 98, "magnetic_order": "none"}, "notes_on_the_results": {"notes": ["The plasma frequency is 5.69 eV in the ab plane and 3.56 along c, with a root mean square of 5.08. On their own k-mesh, these sums have 0.57 states per eV and atom at the Fermi level.", "The resistivity times λ is 10.3 × 10⁻¹⁶ Ω m² in the ab plane and 19.8 along c, with a harmonic mean of 12.2."]}, "run_times": {"this_property": ["r²SCAN single point with band energies, 2 runs (8 atoms, 405 k-points): 36 s (bands at 48 k-points) and 49 s (bands at 108 k-points) on 4 vCPUs (Intel Xeon).", "r²SCAN single point with band energies, 3 runs (8 atoms, 405 k-points): from 14 s (bands at 288 k-points) to 23 s (bands at 320 k-points) on 16 vCPUs (AMD EPYC), summing to 56 s.", "BoltzTraP2, band interpolation and Boltzmann transport, 3 runs (8 atoms, 7 bands): from 9 s (48 irreducible k-points) to 10 s (288 irreducible k-points) on 4 vCPUs (Intel Xeon), summing to 28 s.", "Together these used 22 vCPU-minutes."]}}